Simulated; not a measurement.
{"formula": "B4C", "space_group": "Cm", "property": "a dopant's or impurity's charge states, levels and formation energy", "of": {"defect": "interstitial Li"}, "series": ["Guests between the atoms in B4C (Cm)", "Li between the atoms in different crystals"], "results": {"r²SCAN": {"method": {"name": "r²SCAN supercell at one k-point, searched from several starting structures in PBEsol, corrected for its size, and set against HSE06's band edges, with the energies of the states that are stable or nearly so from a larger supercell of 315 atoms", "program": "VASP 6.6.1 for the supercells and the alignment of the band edges, and our DFT code for the host's permittivities, gap in HSE06 and competing phases, with our own scripts for the search, the relaxations and the size correction", "known_error": "As it's run here, against 10 measured levels of interstitials (all in Si or Ge), this method was 0.08 eV off on average, or 7% of the gap (18% at worst), where guessing mid-gap is 27% off. Any that it didn't find in the gap (2) count as at its edge. That passed our mark. The tests of the method as it's run here weren't blind: the calculation, and our rules for which values count, were refined after results on those cases had been seen, though nothing was fitted to them. Formation energies were checked only for 8 interstitial 3d metals in Si, and were 0.43 eV (16%) from measured ones on average, and mostly too low.", "formation_energies": "They are VASP's, all lowered by 0.05 eV, which is our DFT code's difference from it on single points at a charge of +1, each with its own elements. That is because VASP's PAW files here are lighter."}, "values": {"host_band_gap_in_HSE06_eV": 3.8, "stable_charges": [1], "further_charges_may_be_stable": true, "transition_levels": [], "formation_energy_with_fermi_level_at_valence_band_top_eV": {"+1": 0.09}, "formation_energy_with_fermi_level_in_mid_gap_eV": 1.98, "growth_for_these_energies": {"favours_the_defect": "most", "chemical_potentials_from_elements_at_0_K_eV": {"Li": -1.25}, "in_equilibrium_with": ["elemental C", "solid LiB₆C from the Materials Project"]}}, "bader_charges": {"method": "Bader's partition of r²SCAN's density in our DFT code, on VASP's structures and spins, in units of e. They are usually much smaller than formal charges.", "by_the_cell's_charge": {"+1": {"guest": 0.83, "nearest_neighbours": [{"element": "B", "count": 9, "mean_charge": 0.48, "in_the_perfect_crystal": 0.6}, {"element": "C", "count": 2, "mean_charge": -2.63, "in_the_perfect_crystal": -2.64}]}, "−1": {"guest": 0.84, "nearest_neighbours": [{"element": "B", "count": 7, "mean_charge": 0.28, "in_the_perfect_crystal": 0.44}, {"element": "C", "count": 2, "mean_charge": -2.52, "in_the_perfect_crystal": -2.35}]}}}, "second_code": {"method": "Our DFT code repeated the stable states in r²SCAN as single points on VASP's structures and spins, with its own PAW files and its own energies of the elements. It then searched each for a lower electronic state, with the spin free and the atoms held. The structures, the band edges, any change in a larger supercell and any hydrogen-like estimate are taken from the first calculation, so those aren't checked.", "formation_energy_from_the_elements_in_mid_gap": {"VASP_eV": 0.78, "dft_eV": 0.73, "difference_as_percent": -6.3}, "search_by_charge": {"+1": "It found no state more than 0.05 eV lower.", "−1": "It found no state more than 0.05 eV lower."}}}, "HSE06": {"method": {"name": "HSE06 supercell at one k-point, with the atoms relaxed from where r²SCAN left them after a search in PBEsol, and corrected for its size, with r²SCAN's changes of energy in a larger supercell of 315 atoms", "program": "Our DFT code, after the semilocal runs in VASP 6.6.1, with our own scripts for the search, the relaxations and the size correction", "known_error": "As it's run here, against 9 measured levels of interstitials (all in Si or Ge), this method was 0.13 eV off on average, or 12% of the gap (28% at worst), where guessing mid-gap is 26% off. Any that it didn't find in the gap (2) count as at its edge. That missed our pass mark, since it lacked over a fifth of the levels. It gave no value for 1 more. The tests of the method as it's run here weren't blind: the calculation, and our rules for which values count, were refined after results on those cases had been seen, though nothing was fitted to them."}, "values": {"host_band_gap_eV": 3.81, "stable_charges": [1], "further_charges_may_be_stable": true, "transition_levels": []}}, "DD-RSH-CAM": {"method": {"name": "DD-RSH-CAM supercell at one k-point, with the atoms relaxed from where r²SCAN left them after a search in PBEsol, and corrected for its size, with r²SCAN's changes of energy in a larger supercell of 315 atoms", "program": "Our DFT code, after the semilocal runs in VASP 6.6.1, with our own scripts for the search, the relaxations and the size correction", "known_error": "As it's run here, against 9 measured levels of interstitials (all in Si or Ge), this method was 0.23 eV off on average, or 20% of the gap (54% at worst), and mostly too high, where guessing mid-gap is 26% off. Any that it didn't find in the gap (2) count as at its edge. That missed our pass mark, since it lacked over a fifth of the levels. It gave no value for 1 more. The tests of the method as it's run here weren't blind: the calculation, and our rules for which values count, were refined after results on those cases had been seen, though nothing was fitted to them."}, "values": {"host_band_gap_eV": 4.02, "stable_charges": [1], "further_charges_may_be_stable": true, "transition_levels": []}}}, "agreement": "The functionals r²SCAN, HSE06 and DD-RSH-CAM agree that this defect can turn positive (a donor level), and that it is stable at a charge of +1. A level counts here however deep it is, and needn't dope the crystal. Further charges may be stable in each. These results aren't independent: the hybrids start from r²SCAN's structures and spins, or from each other's, and try no other charge, and r²SCAN takes HSE06's band edges.", "formation_energy_from_the_elements_in_mid_gap": {"about": "The guest comes from its element at 0 K, and any atom that it replaces returns to its own, so no compound limits their chemical potentials. The Fermi level is in the middle of HSE06's gap, and each method has its own lowest charge there. The elements have r²SCAN's structures and magnetic orders in each method, but for weak moments and moves worth under 0.05 eV, and any change that r²SCAN found in a larger supercell is added in each. Unless it's noted otherwise, the r²SCAN and rev-vdW-DF2 values are VASP's, shifted by our DFT code's difference from it on single points in r²SCAN. The HSE06 value comes from the same code and supercells as its levels, with no dispersion forces. The rev-vdW-DF2 value comes from single points in VASP on r²SCAN's structures and spins, at each charge within 0.5 eV of the lowest in r²SCAN. HSE06's and rev-vdW-DF2's formation energies haven't been checked against measurements.", "r²SCAN": {"program": "VASP, shifted towards our DFT code", "charge": 1, "energy_eV": 0.73}, "HSE06": {"program": "our DFT code", "charge": 1, "energy_eV": 0.76, "by_charge_with_fermi_level_at_valence_band_top_eV": {"+1": -1.15}}, "rev-vdW-DF2": {"program": "VASP, shifted towards our DFT code", "charge": 1, "energy_eV": 0.81}, "agreement": {"on_the_sign": "they agree", "spread_eV": 0.08, "spread_as_percent_of_the_mean_size": 10}}, "explaining_quantities": {"about": "These are for the first supercell, and the charges that came out stable, except those whose energy is only an estimate. Each functional relaxes from the last one's structure, and stops once it's predicted to gain under 8 meV more (16 in r²SCAN, after its first step), so distances may be a few hundredths of an Å off its own minimum, or still the last one's. One k-point can split bonds that should be equal, by as much as 6% for a soft centre in a narrow gap, and so a splitting of that size doesn't show a real distortion. A guest's move off its site may be false too. Orbitals are Kohn–Sham ones at the supercell's one k-point, which misses the band edges, and count from that functional's own valence-band top with no correction for the cell's charge, so they aren't transition levels. The nearest atoms needn't all be bonded.", "host_band_edges_on_r²SCAN's_structure_with_the_mean_potentials_aligned": {"r²SCAN": {"valence_band_top_eV": 0.0, "conduction_band_bottom_eV": 3.24}, "HSE06": {"valence_band_top_eV": -0.43, "conduction_band_bottom_eV": 3.37}}, "host_static_permittivity_in_r²SCAN_principal_values": [7.3, 8.0, 8.2], "r²SCAN": {"moments_and_shares": "within VASP's atomic spheres", "by_charge": {"+1": {"no_atom_moved_in_this_functional": true, "nearest_atoms_Å": {"C": [1.97, 2.12], "B": [2.0, 2.0, 2.0, 2.0, 2.04, 2.04, 2.07, 2.07, 2.38]}, "largest_move_of_a_host_atom_Å": 0.13, "the_cell's_moment_μB": 0, "highest_filled_orbital": {"eV": -0.41, "percent_on_the_guest": 0}, "lowest_empty_orbital": {"eV": 3.3, "percent_on_the_guest": 2}}, "-1": {"is_settled": false, "nearest_atoms_Å": {"B": [1.92, 2.0, 2.05, 2.11, 2.15, 2.21, 2.23, 2.38, 2.39], "C": [1.99, 2.05]}, "largest_move_of_a_host_atom_Å": 0.77, "the_cell's_moment_μB": 0, "highest_filled_orbital": {"eV": 0.96, "percent_on_the_guest": 1}, "lowest_empty_orbital": {"eV": 3.04, "percent_on_the_guest": 1}}}}, "HSE06": {"moments_and_shares": "Hirshfeld's and Voronoi's, in our DFT code", "by_charge": {"+1": {"nearest_atoms_Å": {"C": [1.96, 2.13], "B": [1.99, 2.0, 2.0, 2.0, 2.04, 2.04, 2.07, 2.07, 2.38]}, "largest_move_of_a_host_atom_Å": 0.12, "the_cell's_moment_μB": 0, "highest_filled_orbital": {"eV": -0.51, "percent_on_the_guest": 0}, "lowest_empty_orbital": {"eV": 3.89, "percent_on_the_guest": 2}}, "-1": {"is_settled": false, "nearest_atoms_Å": {"B": [1.92, 2.0, 2.05, 2.11, 2.15, 2.21, 2.23, 2.39, 2.39], "C": [1.99, 2.04]}, "largest_move_of_a_host_atom_Å": 0.77, "the_cell's_moment_μB": 0, "highest_filled_orbital": {"eV": 0.96, "percent_on_the_guest": 2}, "lowest_empty_orbital": {"eV": 3.65, "percent_on_the_guest": 1}}}}, "DD-RSH-CAM": {"moments_and_shares": "Hirshfeld's and Voronoi's, in our DFT code", "by_charge": {"+1": {"nearest_atoms_Å": {"C": [1.96, 2.13], "B": [1.99, 2.0, 2.0, 2.0, 2.04, 2.04, 2.07, 2.07, 2.38]}, "largest_move_of_a_host_atom_Å": 0.12, "the_cell's_moment_μB": 0, "highest_filled_orbital": {"eV": -0.52, "percent_on_the_guest": 0}, "lowest_empty_orbital": {"eV": 4.1, "percent_on_the_guest": 2}}, "-1": {"is_settled": false, "nearest_atoms_Å": {"B": [1.92, 2.0, 2.05, 2.11, 2.15, 2.21, 2.23, 2.39, 2.39], "C": [1.99, 2.04]}, "largest_move_of_a_host_atom_Å": 0.77, "the_cell's_moment_μB": 0, "highest_filled_orbital": {"eV": 0.94, "percent_on_the_guest": 2}, "lowest_empty_orbital": {"eV": 3.85, "percent_on_the_guest": 1}}}}}, "structure": {"host": {"relaxed_in": "r²SCAN", "relaxed_by": "our DFT code", "cell": {"a": 8.752, "b": 5.594, "c": 5.045, "beta": 118.81}, "sites": [["B", "2a", 0, 0, 0], ["B", "2a", 0.1853, 0, 0.6569], ["B", "2a", 0.3835, 0, 0.6313], ["B", "2a", 0.694, 0, 0.8085], ["B", "4b", 0.0249, 0.1624, 0.324], ["B", "4b", 0.1327, 0.2567, 0.1186], ["B", "4b", 0.251, 0.2543, 0.5142], ["B", "4b", 0.3567, 0.1609, 0.3041], ["C", "2a", 0.1965, 0, 0.9944], ["C", "2a", 0.5729, 0, 0.9234], ["C", "2a", 0.8176, 0, 0.701]], "starting_structure": "a calculated one from the Alexandria database"}, "defect_in_r²SCAN": {"supercell_vectors_Å": [[-4.862, 0.0, 8.841], [-8.752, -5.594, 0.0], [8.752, -5.594, 0.0]], "the_16_nearest_atoms_from_the_guest_by_charge_Å": {"+1": [["C", -1.02, 0.0, 1.68], ["B", 0.31, 1.97, -0.06], ["B", 0.31, -1.97, -0.06], ["B", 1.77, -0.94, 0.03], ["B", 1.77, 0.94, 0.02], ["B", -1.18, -1.42, 0.88], ["B", -1.17, 1.42, 0.88], ["B", -1.23, 1.4, -0.89], ["B", -1.24, -1.41, -0.89], ["C", -1.23, 0.0, -1.73], ["B", 0.07, 0.0, -2.38], ["B", 2.3, 0.0, -1.41], ["B", 2.33, 0.0, 1.51], ["B", -0.14, 0.0, 3.02], ["C", 1.44, 0.0, -2.73], ["B", -0.27, -2.82, 1.4]], "-1, not settled": [["B", -1.0, -0.46, 1.57], ["C", 1.85, 0.66, -0.29], ["B", -0.87, 0.8, -1.62], ["C", -1.5, 1.37, -0.26], ["B", 0.96, 0.71, -1.67], ["B", 0.49, -1.29, 1.6], ["B", 1.94, -0.72, 0.6], ["B", -0.93, 1.5, 1.33], ["B", 0.03, -0.73, -2.11], ["B", -1.25, -1.95, -0.57], ["B", 1.04, -2.15, 0.08], ["C", 0.08, -2.08, -1.2], ["B", -2.41, -0.88, 0.64], ["B", 1.91, 2.04, 0.58], ["B", 0.47, 2.54, 1.51], ["B", 0.12, 2.15, -2.2]]}}}, "notes": {"on all the methods": ["Charges from +1 to −3 were calculated, in a supercell of 120 atoms whose images lie 10.1 Å apart. There, at one mean-value k-point, away from Γ, VASP relaxed 116 defect structures with PBEsol, and then, with r²SCAN, the best at each charge that the defect held. A relaxation stops, often at its first step in the second functional, once it is predicted to gain under 4 meV more in the first or 8 meV in the second (16 after its first step), and that gain is counted. One that runs out of steps may have up to 50 meV left. The size correction (after Kumagai and Oba) uses a static permittivity of 7.3 to 8.2 by axis. Of the structures in PBEsol, 72 began from random places, at charges of +1, −1 and −2, and eleven of these came to no usable end. An earlier best structure at each such charge was also relaxed further in PBEsol, towards a tolerance of 0.2 meV. Where PBEsol left other forms near the best there, the lowest few were relaxed in r²SCAN too. Last, one in PBEsol began from the best structure of a nearby charge. That stage found no clearly lower state that is counted.", "At a charge of −1 the defect has more electrons than its kind usually holds. The extra electrons may be trapped on the host's atoms beside it, and no run shows whether they would be lower if trapped far away.", "Only its likeliest places and some random ones were calculated, so a lower one may have been missed.", "A guest that takes a host atom's site, and leaves that atom between the others, can count as this defect too, but the search often misses such forms. The values aren't compared with those of the two as separate defects, which may cost less.", "Only the nearest neighbours are listed, so longer bonds may be left out.", "Every value leaves out spin–orbit coupling, which in r²SCAN hardly changes the host's gap.", "The host was relaxed with its symmetry kept. On a coarser k-mesh that both codes took, VASP's gap with the supercell's PAW files differs from our DFT code's in HSE06 by −0.003 eV (−0.1%), and in DD-RSH-CAM by −0.001 eV (+0.0%).", "DD-RSH-CAM's share of exact exchange comes from the electronic permittivity in r²SCAN, and wasn't made self-consistent. Fitted to the screening in the random-phase approximation on r²SCAN's bands, its inverse range is 1.51 Å⁻¹.", "The search can still miss a lower structure. In 91 settled defects of a random sample, twelve further random starting structures at each charge that they held lowered the least energy at some Fermi level by over 0.1 eV in 11, in r²SCAN's first supercell. The median of those falls was 0.4 eV (17% of the gap), and the largest 1.9 eV. Counting unstable charges too, 27 of 424 states fell by over 0.1 eV. This record's search had one more round than was tested there, and how often that still misses a structure wasn't measured.", "To scale any error here, 0.1 eV is 2.6% of this crystal's gap in HSE06. The tests and other runs of ours that the methods' notes cite mostly used earlier builds of the programs."], "on r²SCAN": ["Aligned by the mean electrostatic potential, HSE06's valence-band top lies 0.43 eV below r²SCAN's, and its conduction-band bottom 0.13 eV above r²SCAN's, whose gap is 3.24 eV with the supercell's settings. Unless it is said below, a deep level stays put while those edges move, so its depth changes by that edge's shift.", "With r²SCAN, VASP also relaxed the states that are stable or nearly so in a larger supercell, of 315 atoms whose images lie 13.3 Å apart, and corrected them likewise. That changed their energies by −0.01 eV at +1, +0.04 eV at 0, 0.00 eV at −1 and +0.07 eV at −2. The results include those changes, while the structures are the first cell's. Any other charge takes the change of the nearest one that was repeated. Counting from the valence-band top, the first cell alone gave (+1/−1) at 3.09 eV. Not all of that is settled.", "At a charge of +1, it has 2 C at 1.97 to 2.12 Å and 9 B at 2.00 to 2.38 Å. At a charge of −1, it has 7 B at 1.92 to 2.23 Å and 2 C at 1.99 to 2.05 Å, and one C atom has moved 0.8 Å off its site.", "From its element at 0 K, whatever else that would form, it costs 1.25 eV less.", "A charge more negative than 0 would be unusual for this defect, and isn't counted. Whether a charge more negative than +1 is stable isn't known, since that turns on an energy that this method can't give.", "These numbers aren't settled, and are only for information. With the Fermi level at the valence-band top, the formation energy came out at 3.77 eV at a charge of 0, 6.29 eV at −1, 10.25 eV at −2 and 16.24 eV at −3. Counted from the valence-band top, the runs put the level (+1/−1) at 3.10 eV.", "HSE06 often makes so wide a gap too narrow, by a few tenths of an eV or, in the widest, by over 2 eV, so levels may lie further from one edge or both than is given, and one just inside the true gap may be missed. The edges' error also passes into the formation energies of charged states, and of those with a shallow or localised carrier.", "The chemical potentials rest on energies at 0 K in r²SCAN, by our DFT code, of the elements, the host and any competing phases, each relaxed within its symmetry and searched for lower magnetic states in small cells. Those phases were picked from lists of known and predicted crystals by earlier calculations and learned potentials' estimates, so one may have been missed. Unmeasured cells that seem to be only the host with a little of the guest weren't counted."], "on HSE06": ["Our DFT code then relaxed the perfect cell and five of the defect's structures in HSE06, on the same lattice. The perfect cell's atoms hardly moved. The valence-band top and the gap of 3.81 eV are HSE06's by our DFT code for the crystal's own cell, whose atoms were relaxed likewise, but on a k-mesh and with its symmetry kept. That widened the gap by 0.01 eV.", "The study in r²SCAN has these doubts. A charge more negative than 0 would be unusual for this defect, and isn't counted. Whether a charge more negative than +1 is stable isn't known, since that turns on an energy that this method can't give. The hybrid started only from its structures, so a level beside a charge of −1 isn't settled here either.", "At each structure's end our DFT code searched for a lower electronic state, with the net spin free. The atoms were held in that search, so it can miss a state that is lower only once they have moved. For the states that count it found none more than 0.03 eV lower.", "With r²SCAN, VASP also relaxed the states that are stable or nearly so in a larger supercell, of 315 atoms whose images lie 13.3 Å apart, and corrected them likewise. That changed their energies by −0.01 eV at +1, +0.04 eV at 0, 0.00 eV at −1 and +0.07 eV at −2. HSE06 wasn't run in that cell, and its energies at those charges are given the same changes. Any other charge takes the change of the nearest one that was repeated.", "As the Fermi level rises through the gap, the defect's charge seems to go from +1 to −1. (+1/−1) isn't settled, and came out 3.06 eV above the valence-band top and 0.75 eV below the conduction-band bottom. It takes more than one electron at once (negative U), and there the charge 0 lies 0.69 eV higher.", "Counting from the valence-band top, the study from r²SCAN's energies, in HSE06's gap of 3.80 eV on r²SCAN's structure, has (+1/−1) at 3.10 eV. Not all of that study's levels are settled.", "At a charge of +1, it has 2 C at 1.96 to 2.13 Å and 9 B at 1.99 to 2.38 Å. At a charge of −1, it has 7 B at 1.92 to 2.23 Å and 2 C at 1.99 to 2.04 Å, and one C atom has moved 0.8 Å off its site.", "The defect's own relaxation in HSE06 gained 0.00 eV at +1, 0.01 eV at 0, 0.01 eV at −1, 0.01 eV at −2 and 0.02 eV at −3.", "HSE06 often makes so wide a gap too narrow, by a few tenths of an eV or, in the widest, by over 2 eV, so levels may lie further from one edge or both than is given, and one just inside the true gap may be missed."], "on DD-RSH-CAM": ["Our DFT code then relaxed the perfect cell and five of the defect's structures in DD-RSH-CAM, on the same lattice. The perfect cell's atoms hardly moved. The valence-band top and the gap of 4.02 eV are DD-RSH-CAM's by our DFT code for the crystal's own cell, whose atoms were relaxed likewise, but on a k-mesh and with its symmetry kept. That narrowed the gap by 0.01 eV. DD-RSH-CAM's share of exact exchange falls from 100% at short range to 15% at long range, which is the inverse of the crystal's electronic permittivity, and is half way between at 0.3 Å.", "The study in r²SCAN has these doubts. A charge more negative than 0 would be unusual for this defect, and isn't counted. Whether a charge more negative than +1 is stable isn't known, since that turns on an energy that this method can't give. The hybrid started only from its structures, so a level beside a charge of −1 isn't settled here either.", "At each structure's end our DFT code searched for a lower electronic state, with the net spin free. The atoms were held in that search, so it can miss a state that is lower only once they have moved. For the states that count it found none more than 0.03 eV lower.", "With r²SCAN, VASP also relaxed the states that are stable or nearly so in a larger supercell, of 315 atoms whose images lie 13.3 Å apart, and corrected them likewise. That changed their energies by −0.01 eV at +1, +0.04 eV at 0, 0.00 eV at −1 and +0.07 eV at −2. DD-RSH-CAM wasn't run in that cell, and its energies at those charges are given the same changes. Any other charge takes the change of the nearest one that was repeated.", "As the Fermi level rises through the gap, the defect's charge seems to go from +1 to −1. (+1/−1) isn't settled, and came out 3.17 eV above the valence-band top and 0.85 eV below the conduction-band bottom. It takes more than one electron at once (negative U), and there the charge 0 lies 0.67 eV higher.", "Counting from the valence-band top, the study from r²SCAN's energies, in HSE06's gap of 3.8 eV, has (+1/−1) at 3.10 eV. That puts (+1/−1) 0.70 eV below HSE06's conduction-band bottom. Not all of that study's levels are settled.", "At a charge of +1, it has 2 C at 1.96 to 2.13 Å and 9 B at 1.99 to 2.38 Å. At a charge of −1, it has 7 B at 1.92 to 2.23 Å and 2 C at 1.99 to 2.04 Å, and one C atom has moved 0.8 Å off its site.", "The defect's own relaxation in DD-RSH-CAM gained 0.00 eV at +1, 0.01 eV at 0, 0.01 eV at −1, 0.01 eV at −2 and 0.01 eV at −3."]}, "run_times": ["HSE06 single point, with a search for lower states, in our DFT code (120 atoms): 15 s on one H200.", "HSE06 relaxation, with a search for lower states, in our DFT code (120 atoms): 9 s on one H200.", "HSE06 band edges of the host in our DFT code (15 atoms): 17 s on 16 vCPUs (AMD EPYC).", "HSE06 relaxation of the host's own cell in our DFT code (15 atoms): 28 s on 8 vCPUs (AMD EPYC).", "HSE06 band edges of the host in our DFT code (15 atoms): 174 s on 8 vCPUs (Intel Xeon).", "HSE06 relaxation, with a search for lower states, in our DFT code, 5 runs (121 atoms): 182 to 683 s each on 8 vCPUs (AMD EPYC, Intel Xeon).", "DD-RSH-CAM single point, with a search for lower states, in our DFT code (120 atoms): 19 s on one H200.", "DD-RSH-CAM relaxation, with a search for lower states, in our DFT code (120 atoms): 11 s on one H200.", "DD-RSH-CAM band edges of the host in our DFT code (15 atoms): 22 s on 16 vCPUs (AMD EPYC).", "DD-RSH-CAM relaxation of the host's own cell in our DFT code (15 atoms): 44 s on 8 vCPUs (AMD EPYC).", "DD-RSH-CAM band edges of the host in our DFT code (15 atoms): 63 s on 8 vCPUs (AMD EPYC).", "DD-RSH-CAM relaxation, with a search for lower states, in our DFT code, 5 runs (121 atoms): 245 to 1,966 s each on 8 vCPUs (AMD EPYC, Intel Xeon).", "HSE06 single point of a reference in our DFT code (1 atoms): 16 s on 8 vCPUs (Intel Xeon).", "r²SCAN single point, with a search for lower states, in our DFT code, 3 runs (120 to 121 atoms): 45 to 82 s each on 8 vCPUs (AMD EPYC, Intel Xeon).", "r²SCAN single point of a reference in our DFT code (1 atoms): 3 s on 8 vCPUs (AMD EPYC)."]}